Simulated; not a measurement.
{"property": "capture of carriers at a defect's level", "host": "silicon", "formula": "Si", "space_group": "Fd-3m", "defect": "Cu on a site of Si", "symbol": "Cu_Si", "level": "(-1/-2)", "series": ["Capture at the levels of Cu_Si in silicon", "Capture at the (-1/-2) level of Cu_Si in silicon, alone and with a neighbouring defect", "Capture at the (-1/-2) level of defects on a site of Si in silicon", "Capture at the (-1/-2) level of Cu on a group-IV site, in several hosts"], "method": "Every value is calculated by DFT, and not measured, in our plane-wave PAW DFT code. Each is under its method's name: the screened hybrid HSE06; DD-r²SCAN, which is r²SCAN with a share of 1/ε∞ = 0.089 of unscreened exact exchange; the middle-range hybrid HISS; or plain r²SCAN, whose gap is too narrow. The cell has 216 sites, on r²SCAN's lattice, with a shifted 2×2×2 k-mesh and smooth cutoffs centred on 360 eV (HSE06 and HISS) and 450 eV (DD-r²SCAN and r²SCAN). Each charge's start came from a search of many sites, shapes and spins in r²SCAN and HSE06. HSE06 relaxed those starts. To find two states that a downhill path joins, one charge's structure is then given the other charge and relaxed. Each method relaxed both states at those spins, and followed each along the line through the minima, with closed shells kept unpolarised. Lower electronic states were searched for at both minima's structures, and not at the other points. The points take a looser SCF tolerance than the default, which moved a test's energy by under 0.2 meV. Where the carrier leaves its orbital on the defect, the difference of the two curves is extended as a straight line. Levels have Kumagai and Oba's correction (Phys. Rev. B 89, 195205), and count from that method's own band edges. Cross-sections follow Alkauskas, Yan and Van de Walle (Phys. Rev. B 90, 075202), on each method's anharmonic curves. All take HSE06's electron–phonon coupling with the bands within 26 meV of the edge, uncorrected for the cell's charge, and a point charge's Sommerfeld factor at HSE06's harmonic mean mass. That analysis is by our own code. There is no spin–orbit coupling, dispersion term, vibrational entropy or narrowing of the gap by vibrations.", "lab_check": {"result": "This kind missed most of the marks that were set before it was compared with measurements. Only its levels passed. The figures are HSE06's, mostly for Si, Ge and GaN, and no gate oxide or silicon nitride was checked.", "levels": "Passed in HSE06 and DD-r²SCAN, and missed in the other two. 55 of 57 were found, and missed by 0.13 eV on average (10% of the gap), and by up to 0.67. DD-r²SCAN's missed by 0.13, HISS's by 0.18 and r²SCAN's by 0.28. Differences within a host missed by 0.14 eV, which is 90% of their mean size, though those over 0.2 eV had the right sign in 93% of pairs. The only three in oxides (Ga₂O₃ and ZnO) were all about 0.4 eV too shallow (34 to 71% of their depth). HSE06's gaps of GaN and AlN are 8% too narrow, and the other hybrids' 5 to 16% too wide. Oxides' gaps may be further off.", "relaxation_energies": "Missed. 20 were too large by 0.17 eV on average (53% of the measured mean), as an offset and not a factor, and the other hybrids' were larger still. In GaN about 0.07 eV of that comes from how the measured ones are defined. Changes within a host were good to 28%, and those over 0.1 eV had the right sign in 96% of pairs. Ten phonon energies were 37% too low, largely as they leave out the ions beyond the cell.", "light": "Missed. All 16 energies were too low, by 0.45 eV on average (17%; DD-r²SCAN's missed by 12% and HISS's by 11%) and by up to 1.3 in ZnO, though changes over 0.2 eV within a host all had the right sign. Ten widths in GaN were within 11% on average, but their order was unreliable.", "cross_sections": "Missed badly. 30 of 44 got a value. The 16 that release under three times their relaxation energy were off by a median factor of 10, and by up to 10⁵. The other 14 were off by a median factor of about 6,000, and by up to 10¹⁰ or more, nearly all too low, as were all 7 at attractive centres.", "barriers": "Missed. The cross-sections' own had a value for only 11, which missed by 0.02 eV on average, or as much as their size. Of the 16 classical barriers on the curves, 8 were under 0.1 eV, and the rest were 0.12 to 2.3 eV. So a high barrier or a small cross-section here doesn't show that the real capture is slow."}, "known_error": "A random sample, of 69 levels of 25 defects, was repeated in HSE06 in a cell about twice as large, at one k-point. In gaps over 2 eV the levels moved by 0.3% of the gap on average, the relaxation energies by 1.5% of their mean and the barriers by 5% of theirs. In narrower gaps those were 1.3%, 7% and 27%, the last mostly in a few cases. Cross-sections typically moved under twofold, but at worst by over 10⁵ (in Ge). By the later, fuller set of those repeats, about one in nine distances between the minima, and one in seven Huang–Rhys factors, moved by 10% or more. Searching 26 crossings in all coordinates changed their barriers by about 20% of their mean, and lowered 5 by over 0.1 eV. In a small cell, VASP's HSE06 repeated 172 sums of the two relaxation energies to 0.3% of their mean in the wider gaps, and to 0.5% in the narrower. In one more it ended in another electronic state, and was 55% higher. A barrier that rests on an extended curve is rough. Searching 47 defects again, with three times the random moves, found a state that was over 0.1 eV lower at 5 of their 154 stable charges (3%), all in oxides.", "definitions": "Q is the mass-weighted distance along the straight line from the higher charge's minimum (x = 0) to the lower's (x = 1). A charge's relaxation energy is its energy at the other's structure above its own minimum. Its phonon energy is from the cell's curvature along Q about that minimum, and its Huang–Rhys factor counts the phonons in its relaxation. A barrier on the curves is the least classical energy at which the two states meet, with the carrier at its band's edge. Tunnelling or a crossing off the line can make a real activation energy far lower, and a repulsive centre's field adds to it. Marcus's is (released − λ)²/4λ, for the mean relaxation energy λ, where the two are within twofold. A capture is inverted if it releases more than the final charge's relaxation energy. Light's energies are vertical ones, between the level and that band's edge. They're given where they lie in the gap and both charges keep the carrier on the defect, and don't show that it glows. A width is at half height, for a Gaussian. It takes one vibration along the line for all those in the cell, and so is narrower than they would give wherever soft and stiff ones both take part. A cross-section is for direct capture by many phonons alone, into one final structure, and is the coefficient over √(3kT/m), with the density-of-states mass. It leaves out capture through excited or hydrogen-like states, other vibrations, Auger capture and light, so a real one can be far larger. The carrier is taken to be in its band, though many oxides trap holes by themselves. A host's atom between the sites, with an empty site beside it, has sometimes just swung aside by about 1 Å, with its bonds whole. A small v is a vacancy.", "notes_with_values_in_HSE06_unless_they_name_another_method": ["Some of these results are doubtful; see the notes after them."], "band_gap_eV": {"HSE06": 1.14, "DD-r²SCAN": 1.15, "HISS": 1.42, "r²SCAN": 0.77}, "level_above_valence_band_eV": {"HSE06": 0.96, "DD-r²SCAN": 0.93, "HISS": 1.1, "r²SCAN": 0.75}, "distance_between_the_minima_u½Å": {"HSE06": 1.39, "DD-r²SCAN": 1.32, "HISS": 2.8, "r²SCAN": 1.23}, "longest_move_of_an_atom_Å": {"HSE06": 0.08, "DD-r²SCAN": 0.08, "HISS": 0.18, "r²SCAN": 0.07}, "states": [{"charge": -1, "net_spin_μB": 0, "structure_in_HSE06": "One Cu lies on a 4-fold site of Si, with 4 Si at 2.30 Å.", "relaxation_energy_eV": {"HSE06": 0.11, "DD-r²SCAN": 0.1, "HISS": 0.24, "r²SCAN": 0.08}, "phonon_energy_meV": {"HSE06": 22, "DD-r²SCAN": 22, "HISS": 20, "r²SCAN": 21}, "Huang_Rhys_factor": {"HSE06": 4.9, "DD-r²SCAN": 4.5, "HISS": 12.0, "r²SCAN": 3.6}}, {"charge": -2, "net_spin_μB": 1, "structure_in_HSE06": "One Cu lies on a 4-fold site of Si, with 4 Si at 2.28 Å.", "relaxation_energy_eV": {"HSE06": 0.11, "DD-r²SCAN": 0.1, "HISS": 0.12, "r²SCAN": 0.08}, "phonon_energy_meV": {"HSE06": 21, "DD-r²SCAN": 22, "HISS": 13, "r²SCAN": 21}, "Huang_Rhys_factor": {"HSE06": 5.0, "DD-r²SCAN": 4.6, "HISS": 9.6, "r²SCAN": 3.9}}], "electron_capture": {"reaction": "Cu_Si(-1) + e⁻ → Cu_Si(-2)", "centre": "repulsive", "energy_released_eV": {"HSE06": 0.18, "DD-r²SCAN": 0.22, "HISS": 0.32, "r²SCAN": 0.02}, "barrier_on_the_curves_eV": {"HSE06": 0.01, "DD-r²SCAN": 0.04, "HISS": 0.11, "r²SCAN": 0.01}, "Marcus's_barrier_eV": {"HSE06": 0.01, "DD-r²SCAN": 0.04, "HISS": 0.03, "r²SCAN": 0.01}, "emitted_light_eV": {"HSE06": 0.08, "DD-r²SCAN": 0.12, "HISS": 0.2}, "its_width_at_0_K_eV": {"HISS": 0.1}, "absorbed_light_that_frees_the_carrier_eV": {"HSE06": 0.29, "DD-r²SCAN": 0.32, "HISS": 0.56, "r²SCAN": 0.1}, "direct_multiphonon_cross_section_at_300_K_cm²": {"HSE06": 3.3e-17, "DD-r²SCAN": 1.9e-17, "HISS": 9.6e-18, "r²SCAN": 7.8e-18}, "its_range_among_the_hybrids_in_decades": 0.5, "in_HSE06": {"coupling_eV_per_u½Å": 0.0068, "coupling_taken_at": "Cu_Si(-2)", "Sommerfeld_factor_at_300_K": 0.034, "coefficient_at_300_K_cm³_per_s": 6.8e-10, "cross_section_cm²": {"150 K": 1.1e-17, "450 K": 4.9e-17}, "its_activation_energy_near_300_K_eV": 0.03}}, "hole_capture": {"reaction": "Cu_Si(-2) + h⁺ → Cu_Si(-1)", "centre": "attractive", "energy_released_eV": {"HSE06": 0.96, "DD-r²SCAN": 0.93, "HISS": 1.1, "r²SCAN": 0.75}, "barrier_on_the_curves_eV": {"HSE06": "not found, as too few points count", "DD-r²SCAN": "not found, as too few points count", "HISS": "not found, as the level stops moving", "r²SCAN": "not found, as too few points count"}, "Marcus's_barrier_eV": {"HSE06": 1.67, "DD-r²SCAN": 1.71, "HISS": 1.15, "r²SCAN": 1.4}, "emitted_light_eV": {"HSE06": 0.85, "DD-r²SCAN": 0.83, "HISS": 0.86, "r²SCAN": 0.68}, "its_width_at_0_K_eV": {"HSE06": 0.11, "DD-r²SCAN": 0.11, "r²SCAN": 0.09}, "absorbed_light_that_frees_the_carrier_eV": {"HSE06": 1.06, "DD-r²SCAN": 1.03, "HISS": 1.23}, "no_cross_section": "The curves give none."}, "agreement_between_methods": {"the_level_lies": {"in the gap's upper half": "HSE06, DD-r²SCAN, HISS and r²SCAN"}, "the_electron's_capture_is": {"inverted": "HSE06, DD-r²SCAN and HISS", "not inverted": "r²SCAN"}, "the_hole's_capture_is": {"inverted": "HSE06, DD-r²SCAN, HISS and r²SCAN"}, "range_of_λ_among_the_hybrids_as_percent_of_its_mean": 64}, "atoms_in_HSE06": {"orbital_that_takes_the_carrier": "By Löwdin's projections at x = 0.5 and one k-point, which can make like atoms differ, it has 15% on Si2 (mostly p), 12% on Si3 (mostly p), 11% on Si1 (mostly p), 10% on Cu1 (mostly d) and 9% on Si4 (mostly p), and 8% on the half of the atoms that is furthest from the defect.", "bonds_and_near_distances_that_change_most_Å_from_-1_to_-2": ["Si4–Cu1 2.298 → 2.277", "Si1–Cu1 2.297 → 2.276", "Si2–Cu1 2.298 → 2.277", "Si3–Cu1 2.298 → 2.278", "Si5–Si1 2.379 → 2.359", "Si6–Si4 2.378 → 2.359"], "columns": "atom | place at x = 0, in Å from the defect's middle | move to x = 1, in Å | moments at x = 0 and 1, in μB", "nearest_atoms": ["Cu1 | 0.00 0.00 0.00 | 0.00 0.00 0.00 | 0.00 0.21", "Si1 | -1.39 -1.19 1.39 | 0.04 -0.06 -0.04 | 0.00 0.08", "Si2 | 1.39 1.19 1.39 | -0.04 0.05 -0.04 | 0.00 0.09", "Si3 | 1.39 -1.18 -1.39 | -0.04 -0.05 0.04 | 0.00 0.09", "Si4 | -1.39 1.19 -1.39 | 0.04 0.06 0.04 | 0.00 0.09", "Si5 | -0.03 -2.64 2.69 | -0.01 -0.03 0.01 | 0.00 0.02", "Si6 | -0.03 2.64 -2.69 | -0.01 0.03 -0.01 | 0.00 0.02"]}, "curves_in_HSE06": {"columns": "x | Q in u½Å | the cell's energy in eV above its own minimum, of Cu_Si(-1) | of Cu_Si(-2). Brackets mark a point that the curve leaves out, as one charge's electrons are changing their state there or before it, and a dash one that wasn't obtained.", "points": ["-4.72 | -6.56 | 2.596 | –", "-3.47 | -4.82 | 1.400 | (2.066)", "-2.29 | -3.18 | 0.604 | 1.150", "-1.13 | -1.56 | 0.144 | 0.484", "0.00 | 0.00 | 0.000 | 0.107", "0.25 | 0.35 | 0.007 | 0.060", "0.50 | 0.69 | 0.028 | 0.027", "0.75 | 1.04 | 0.062 | 0.007", "1.00 | 1.39 | 0.109 | 0.000", "2.15 | 2.98 | (0.473) | (0.129)", "4.24 | 5.89 | (0.845) | (0.539)", "5.94 | 8.25 | – | (1.486)", "7.26 | 10.09 | – | (2.596)"]}, "host_crystal": {"primitive_cell_Å": ["0.0000 2.7221 -2.7221", "-2.7221 -2.7221 0.0000", "0.0000 2.7221 2.7221"], "supercell_matrix": [[-3, -6, -3], [-3, 0, 3], [-3, 0, -3]], "nearest_image_Å": 16.3, "means_over_directions_in_HSE06": {"optical_permittivity": 11.22, "static_permittivity": 11.2}, "masses_of_one_band_and_valley_in_HSE06": {"electron": {"density_of_states": 0.32, "harmonic_mean": 0.26}, "hole": {"density_of_states": 0.57, "harmonic_mean": 0.22}}}, "notes_on_the_results": {"notes_with_values_in_HSE06_unless_they_name_another_method": ["In the search for starts Cu_Si(-1) had another spin within 0.1 eV, so its spin is undecided.", "At the other charge's structure Cu_Si(-1) has a lower electronic state than the one whose values are given: by 0.15 eV in HISS (net spin 2 μB).", "In HISS the level stops moving along the line before it reaches the valence band. An excited state, which an extended curve may follow, or other motions could still take it there, so this doesn't show that holes are captured slowly.", "In HISS the carrier changes its orbital on the defect between the minima. The curves keep to one orbital, so barriers beyond that change are less sure."]}, "run_times": ["HSE06 relaxation and search for lower electronic states in our DFT code, 3 runs (216 atoms): 34 to 77 s each on one H200.", "HSE06 in our DFT code: both charges' relaxations, the points of both curves, and the searches for lower electronic states (216 atoms): 536 s on one H100.", "HSE06 relaxation of the perfect supercell, and band edges in the primitive cell, in our DFT code (216 atoms): 15 s on one H200.", "HSE06 electron–phonon couplings with the band edges in our DFT code (216 atoms): 318 s on one H100.", "DD-r²SCAN in our DFT code: both charges' relaxations, the points of both curves, and the searches for lower electronic states (216 atoms): 864 s on one H100.", "DD-r²SCAN relaxation of the perfect supercell, and band edges in the primitive cell, in our DFT code (216 atoms): 22 s on one H200.", "HISS in our DFT code: both charges' relaxations, the points of both curves, and the searches for lower electronic states (216 atoms): 709 s on one H100.", "HISS relaxation of the perfect supercell, and band edges in the primitive cell, in our DFT code (216 atoms): 27 s on one H200.", "r²SCAN in our DFT code: both charges' relaxations, the points of both curves, and the searches for lower electronic states (216 atoms): 5,671 s on 32 vCPUs (Intel Xeon).", "r²SCAN relaxation of the perfect supercell, and band edges in the primitive cell, in our DFT code (216 atoms): 46 s on 32 vCPUs (AMD EPYC)."]}